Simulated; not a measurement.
{"formula": "Rb4IrF10", "space_group": "I4/m", "property": "Mössbauer parameters", "of": {"nucleus": "193Ir"}, "method": {"name": "r²SCAN", "program": "dft", "known_error": "These runs use the DFT code's usual PAW data, as the ground state did."}, "notes": ["The hyperfine field rests on the calculated magnetic order, leaves out its orbital and dipolar parts, which can be as large, and isn't given as a value. It has hardly been tested at this nucleus, and may be several times off.", "Spin–orbit coupling is left out, which can move the gradients at and beside Ir. In our tests it moved some heavy elements' by next to nothing, and Bi's in Bi₂Se₃ by over half.", "The gradients are those of the magnetic state, whose order, uneven filling of the orbitals or slight distortion can give a site a gradient or an asymmetry that the structure's symmetry forbids.", "The gradient at Ir depends on how its open d shell is filled, which spin–orbit coupling, left out here, can change. In our tests on four salts of Fe with nearly degenerate d orbitals, the splittings were mostly 1.6 to 3 times too large.", "The remaining notes are on the crystal's structure and ground state.", "Without a U, r²SCAN can turn an insulating oxide or halide with moments into a metal.", "r²SCAN can give a metal moments that are too large, or that the real one lacks, and can choose the wrong order."], "caution": "The crystal's structure or ground state is in some doubt; see the notes after the results.", "structure": {"cell": {"a": 9.695, "c": 6.051}, "sites": [["Rb", "8h", 0.2035, 0.3931, 0], ["Ir", "2a", 0, 0, 0], ["F", "4d", 0, 0.5, 0.25], ["F", "16i", 0.0746, 0.1495, 0.1905]], "relaxed_in": "r²SCAN", "starting_structure": "a calculated one from the Alexandria database"}, "values": {"sites": {"Ir": {"isomer_shift_mm_per_s": -0.69, "quadrupole_splitting_mm_per_s": 4.22, "Vzz_1e21_V_per_m2": 27.4, "asymmetry": 0, "Vzz_axis": "along c", "contact_hyperfine_field_T": null}}}, "ground_state": {"method": "r²SCAN", "program": "dft", "energy_above_hull_meV_per_atom": 57, "magnetic_order": "ferromagnetic"}, "notes_on_the_results": {"notes": ["The parameters are for atoms at rest. Velocities are for the γ ray of 73 keV. The splitting has the sign of eQVzz, for the ground level's tabulated quadrupole moment Q of +751 mb (Stone, IAEA, INDC(NDS)-0833, 2021).", "At Ir the calculation gives a contact hyperfine field of −14.2 T, counted as positive along the crystal's net spin moment.", "By Löwdin's projections in the DFT code, Ir's d orbitals hold 6.32 electrons, and dxy + dx²−y² − (dxz + dyz)/2 − dz² is +0.30, with z along the axis of Vzz. These counts move charge from anions to cations, so they compare only between sites with like neighbours, and to about 0.03 electron. A positive imbalance makes Vzz more positive, but uneven p orbitals, which aren't counted, often outweigh it.", "The isomer shift is against Ir metal, from the density at the nucleus by a straight line that is fitted to the measured shifts of 7 sites. So few sites make the known error itself unsure, and five of them are complex ions, which we calculated in salts of our own choice.", "The remaining notes are on the crystal's structure and ground state.", "The Ir ions lie on a symmetry axis and, by a rough count from the net moment, may have their d level partly filled. Uniform strains that split it led to no clearly lower state, but no run started from a Jahn–Teller distortion that alternates from ion to ion. So r²SCAN could have missed a gap that needs such a distortion, or an order of the orbitals or charges.", "The ground state's Fermi level lies about 0.1 eV below a gap of about 2.7 eV, with 1 hole between them for every 15 atoms."]}, "run_times": {"this_property": ["r²SCAN single point with electric field gradients (15 atoms, 768 k-points, spin-polarised): 27 s on 16 vCPUs (Intel Xeon).", "r²SCAN single point with electric field gradients on a coarser k-mesh as a check (15 atoms, 320 k-points, spin-polarised): 91 s on 4 vCPUs (Intel Xeon).", "r²SCAN single point (15 atoms, 320 k-points, spin-polarised): 63 s on 16 vCPUs (Intel Xeon).", "Together these used 30 vCPU-minutes."]}}